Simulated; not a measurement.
{"conductor": "Cu (fcc)", "boundary": "Σ27 (115)[1-10] symmetric tilt boundary", "disorientation_deg": 31.6, "guest": "C", "series": ["The resistance that guests add to the Σ27 (115)[1-10] symmetric tilt boundary of Cu (fcc)", "The resistance that C adds to conductors' grain boundaries"], "method": "Landauer transmission at zero bias between two semi-infinite perfect crystals, from plane-wave PAW DFT in our DFT code, in r²SCAN, PBEsol and LAK (the meta-GGA of Lebeda, Aschebrock and Kümmel), all on one structure. The junction's potential comes from a slab of 161 atoms, with about 15 Å or more of each crystal, k-points that span 38 Å or more, a Gaussian smearing of 0.1 eV and no search for lower electronic states. Each crystal's potential comes from a bulk run of its own. The plane waves fade out smoothly around 450 eV in r²SCAN, 390 eV in PBEsol and 570 eV in LAK. The conductance per area, G, is averaged over the electrons' energies at 300 K, with the atoms at rest, and is summed over 664 inequivalent k-points in r²SCAN, which the program refined. With G₁ and G₂ the perfect crystals' ballistic conductances, the specific resistance is 1/G − (1/G₁ + 1/G₂)/2, a formula that takes the arriving electrons' directions to be randomised. 1 fΩ m² is 10⁻¹⁵ Ω m². Those sizes and methods are of the cell with 3.01 guests per nm². The clean boundary has the same cutoffs, in its own repeat.", "structure_found_by": "The clean boundary is flat, ordered and at 0 K. 4,129 trials on interatomic potentials, ranked by the learned potential PET-MAD, proposed its forms. r²SCAN relaxed the best in a periodic bicrystal, whose boundaries are about 12 Å apart, and this is the lowest that ended soundly, or the simplest that ties with it. It was then set between two perfect crystals at r²SCAN's lattice, which were held at the offset of that bicrystal's grains, and r²SCAN relaxed the 26 Å between them again, in a slab with about 7 Å or more of each. At 1.0 guests per nm², a learned potential proposed the guest's sites, r²SCAN relaxed 7 of them, and the lowest sound one was taken. Each denser cell starts from that site in a smaller repeat, with no new search, so it needn't be the lowest form at its coverage, and whether it would form wasn't calculated. Every cell was relaxed as a bicrystal with guests at one of its two boundaries, whose grains could part and slide, and then between perfect crystals as the clean one was. The guests are an ordered array, and not a random one. The dilute guest had no moment over 0.1 μB, so no cell has spin.", "tests": "On 15 ordered grain boundaries in 11 conductors, 25 Å of each crystal in the slab changed the resistance by at most 0.5%. Relaxing a region about 10 Å thicker around each of those boundaries changed its resistance by at most 2%. As a second code, SIESTA with TBtrans repeated 200 of our smaller ordered boundaries in PBEsol, on the same structures and by the same formula. Of those, 95 had a guest, and 183 were drawn at random. It gave no result on 2 more. Our DFT code's whole resistance differed from SIESTA's by a median 1.3%, and by at most 20%. In seven null tests, in which the guest was the host's own atom in a shaken supercell, the resistance came within 1.5% of the clean boundary's, and our margin for a real change is twice that. Without the refined run, what the guests add in the main method moved by a median 0.2% of the clean boundary's resistance, and by at most 3%, in 51 cells of 19 cases. A null test at copper's coherent twin was then 3.6% off, so without that run the margin is 7% at a boundary that reflects under a tenth.", "lab_check": "We found no usable measurement of what a known amount of an impurity adds to a boundary's resistance. On elemental metals' clean boundaries this method missed its lab check, as in earlier studies, since real polycrystals resisted up to several times as much.", "doubts": ["Some of these results are doubtful; see the notes after them."], "the_dilute_site": {"about": "In r²SCAN, PBEsol and RPBE, on r²SCAN's structures, scaled to each method's lattice, at a fixed length and at 0 K. A negative energy favours the boundary over the guest's lowest site in the bulk. In 20 tests, twice the area moved such an energy by about 0.04 eV on average (3 to 6% of the mean size), and by 0.2 eV at most. The lab check above isn't of these energies.", "sort": "an added atom", "distance_from_the_boundary's_plane_A": 2.66, "segregation_energy_eV": {"r²SCAN": -0.55, "PBEsol": -0.59, "RPBE": -0.39}}, "by_coverage": [{"guests_per_nm2": 1.0, "guests'_spacing_along_their_rows_and_between_those_A": [7.6, 13.2], "doubts": ["Some of these results are doubtful; see the notes after them."], "results": {"r²SCAN": {"specific_resistance_fOhm_m2": 0.236, "conductance_per_fOhm_m2": 0.8914, "perfect_crystal's_ballistic_conductance_per_fOhm_m2": 1.13, "percent_of_channels_reflected": 21.0, "program's_estimate_of_the_k_sum's_error_in_the_conductance_percent": 0.7}, "PBEsol": {"specific_resistance_fOhm_m2": 0.234, "conductance_per_fOhm_m2": 0.8956, "perfect_crystal's_ballistic_conductance_per_fOhm_m2": 1.13, "percent_of_channels_reflected": 20.9, "program's_estimate_of_the_k_sum's_error_in_the_conductance_percent": 0.7}, "LAK": {"specific_resistance_fOhm_m2": 0.243, "conductance_per_fOhm_m2": 0.8839, "perfect_crystal's_ballistic_conductance_per_fOhm_m2": 1.13, "percent_of_channels_reflected": 21.5, "program's_estimate_of_the_k_sum's_error_in_the_conductance_percent": 0.8}}, "clean_boundary's_specific_resistance_fOhm_m2": {"r²SCAN": 0.121, "PBEsol": 0.122, "LAK": 0.124}, "added_resistance_fOhm_m2": {"r²SCAN": 0.115, "PBEsol": 0.112, "LAK": 0.119}, "added_as_percent_of_the_clean": {"r²SCAN": 94, "PBEsol": 92, "LAK": 95}, "agreement": "All 3 methods with a value have it raise the resistance, by 92% to 95%.", "in_r²SCAN": {"guest's_neighbours_within_1.25_times_its_shortest_bonds_A": {"Cu": [1.96, 1.96, 1.98, 1.98, 2.04, 2.04, 2.23]}, "widening_over_the_clean_boundary_A": 0.04, "grains'_slide_from_the_start_A": 0.01, "largest_change_in_a_distance_under_3.5_A_from_the_start_A": 0.04, "guest's_Bader_charge_e": -1.04}, "notes_on_the_results": {"doubts": ["In r²SCAN and PBEsol and LAK this cell or the clean one lacks the second, refined self-consistent run, so their difference is less sure.", "An atom moved by 0.5 Å in the last relaxation, so this form differs from the bicrystal's."]}}, {"guests_per_nm2": 3.01, "guests'_spacing_along_their_rows_and_between_those_A": [2.5, 13.1], "doubts": ["Some of these results are doubtful; see the notes after them."], "results": {"r²SCAN": {"specific_resistance_fOhm_m2": 0.358, "conductance_per_fOhm_m2": 0.804, "perfect_crystal's_ballistic_conductance_per_fOhm_m2": 1.13, "percent_of_channels_reflected": 28.8, "program's_estimate_of_the_k_sum's_error_in_the_conductance_percent": 0.5}, "PBEsol": {"specific_resistance_fOhm_m2": 0.355, "conductance_per_fOhm_m2": 0.8078, "perfect_crystal's_ballistic_conductance_per_fOhm_m2": 1.13, "percent_of_channels_reflected": 28.7, "program's_estimate_of_the_k_sum's_error_in_the_conductance_percent": 0.6}, "LAK": {"specific_resistance_fOhm_m2": 0.369, "conductance_per_fOhm_m2": 0.7957, "perfect_crystal's_ballistic_conductance_per_fOhm_m2": 1.13, "percent_of_channels_reflected": 29.4, "program's_estimate_of_the_k_sum's_error_in_the_conductance_percent": 0.5}}, "clean_boundary's_specific_resistance_fOhm_m2": {"r²SCAN": 0.121, "PBEsol": 0.122, "LAK": 0.124}, "added_resistance_fOhm_m2": {"r²SCAN": 0.237, "PBEsol": 0.234, "LAK": 0.245}, "added_as_percent_of_the_clean": {"r²SCAN": 195, "PBEsol": 192, "LAK": 197}, "agreement": "All 3 methods with a value have it raise the resistance, by 192% to 197%.", "in_r²SCAN": {"guest's_neighbours_within_1.25_times_its_shortest_bonds_A": {"Cu": [2.03, 2.03, 2.05, 2.05, 2.06, 2.06, 2.07], "C": [2.53, 2.53]}, "widening_over_the_clean_boundary_A": 0.39, "grains'_slide_from_the_start_A": 0.6, "largest_change_in_a_distance_under_3.5_A_from_the_start_A": 1.07, "guest's_Bader_charge_e": -0.94}, "notes_on_the_results": {"doubts": ["From its start at the searched site the grains slid by 0.6 Å, and neighbours' distances changed by up to 1.1 Å. So the boundary has changed its form, and the added resistance includes that.", "In r²SCAN and PBEsol and LAK this cell or the clean one lacks the second, refined self-consistent run, so their difference is less sure."]}}], "the_boundary": {"about": "In r²SCAN, for the clean boundary in the periodic bicrystal. A bond joins atoms within 3.05 Å. An atom is disturbed if its neighbours lie, as a root mean square, over a tenth of the shortest bond from their places in either grain. The grains are distorted even in their middles, so the bicrystal's two boundaries interact. ", "lattice_constants_A": [3.576, 3.576, 3.576], "energy_J_m2": 0.767, "excess_volume_A3_per_A2": 0.1, "repeat's_area_A2": 33.2, "the_boundary's_plane_is": "a glide plane", "disturbed_atoms_per_nm2": 72.3, "net_bonds_missing_per_nm2": 6.0, "shortest_distances_A": {"bicrystal": {"Cu–Cu": 2.41}, "bulk": {"Cu–Cu": 2.53}}}, "structure_at_3.01_guests_per_nm2": {"guest's_place_among_the_atoms_between_counted_from_0": 28, "repeat_in_the_plane_A": [[2.5284, 0.0, 0.0], [0.0, 13.1378, 0.0]], "lower_crystal": {"fills_the_heights_below_A": 0.441, "vectors_A": [[-2.5284, 0.0, 0.0], [1.2642, -6.5689, 0.0], [0.0, 2.4329, 0.6881]], "atoms_A": [["Cu", -0.002, 3.451, 6.29]]}, "atoms_between_A": [["Cu", -0.002, 10.268, 0.789], ["Cu", 1.262, 3.69, 0.776], ["Cu", -0.002, 12.701, 1.481], ["Cu", 1.262, 6.12, 1.456], ["Cu", -0.002, 1.994, 2.162], ["Cu", 1.262, 8.564, 2.158], ["Cu", -0.002, 4.416, 2.837], ["Cu", 1.262, 11.007, 2.862], ["Cu", -0.002, 6.837, 3.495], ["Cu", 1.262, 0.307, 3.551], ["Cu", -0.002, 9.299, 4.216], ["Cu", 1.262, 2.726, 4.234], ["Cu", -0.002, 11.762, 4.932], ["Cu", 1.262, 5.128, 4.909], ["Cu", -0.002, 1.051, 5.629], ["Cu", 1.262, 7.545, 5.513], ["Cu", -0.002, 3.436, 6.33], ["Cu", 1.262, 10.066, 6.259], ["Cu", -0.002, 5.848, 6.983], ["Cu", 1.262, 12.533, 7.018], ["Cu", -0.002, 8.305, 7.466], ["Cu", 1.262, 1.744, 7.76], ["Cu", -0.002, 10.848, 8.294], ["Cu", 1.262, 4.151, 8.416], ["Cu", 1.262, 6.626, 9.049], ["Cu", -0.002, 0.054, 9.228], ["Cu", 1.262, 9.088, 9.439], ["Cu", -0.002, 2.407, 9.864], ["C", -0.002, 7.683, 10.268], ["Cu", 1.262, 11.39, 10.446], ["Cu", -0.002, 4.915, 10.455], ["Cu", -0.002, 9.307, 11.543], ["Cu", 1.262, 0.655, 11.518], ["Cu", 1.262, 6.948, 11.68], ["Cu", 1.262, 3.259, 11.812], ["Cu", -0.002, 11.551, 12.566], ["Cu", -0.002, 5.118, 12.931], ["Cu", -0.002, 2.144, 13.562], ["Cu", 1.262, 9.4, 13.636], ["Cu", 1.262, 13.14, 14.008], ["Cu", 1.262, 6.866, 14.186], ["Cu", 1.262, 4.167, 14.828], ["Cu", -0.002, 11.068, 14.993], ["Cu", -0.002, 8.508, 15.606], ["Cu", 1.262, 1.84, 15.691], ["Cu", -0.002, 5.985, 16.188], ["Cu", 1.262, 12.635, 16.427], ["Cu", -0.002, 3.6, 16.971], ["Cu", 1.262, 10.178, 17.004], ["Cu", 1.262, 7.705, 17.627], ["Cu", -0.002, 1.185, 17.757], ["Cu", 1.262, 5.309, 18.318], ["Cu", -0.002, 11.855, 18.431], ["Cu", 1.262, 2.894, 19.064], ["Cu", -0.002, 9.408, 19.044], ["Cu", 1.262, 0.431, 19.785], ["Cu", -0.002, 6.997, 19.717], ["Cu", 1.262, 11.111, 20.458], ["Cu", -0.002, 4.586, 20.415], ["Cu", 1.262, 8.688, 21.119], ["Cu", -0.002, 2.143, 21.125], ["Cu", 1.262, 6.27, 21.799], ["Cu", -0.002, 12.827, 21.824], ["Cu", 1.262, 3.843, 22.488], ["Cu", -0.002, 10.39, 22.509], ["Cu", 1.262, 1.401, 23.185], ["Cu", -0.002, 7.962, 23.188], ["Cu", 1.262, 12.099, 23.878], ["Cu", -0.002, 5.535, 23.87], ["Cu", 1.262, 9.663, 24.565], ["Cu", -0.002, 3.101, 24.554], ["Cu", 1.262, 7.231, 25.253], ["Cu", -0.002, 0.665, 25.249]], "upper_crystal": {"fills_the_heights_above_A": 25.591, "vectors_A": [[2.5284, 0.0, 0.0], [-1.2642, 6.5689, 0.0], [0.0, -2.4329, 0.6881]], "atoms_A": [["Cu", 1.262, 2.852, 19.054]]}}, "notes_on_the_results": {"doubts": ["The bicrystal in which it was searched was distorted even in its grains' middles, so thicker grains may have another form."]}, "run_times": ["r²SCAN relaxation between two leads, in our DFT code (114 atoms): 21 s on one H200.", "r²SCAN relaxation of a bicrystal and its third vector, in our DFT code (217 atoms): 335 s on 32 vCPUs (AMD EPYC 9755).", "r²SCAN relaxation of a bicrystal and its third vector, in our DFT code (216 atoms): 16 s on one H100.", "r²SCAN relaxation between two leads, in our DFT code, in which at least one calculation stopped for want of memory: 686 s on 32 vCPUs (AMD EPYC).", "r²SCAN relaxation between two leads, in our DFT code, 2 runs (113 to 343 atoms): 322 to 2,771 s each on 32 vCPUs (AMD EPYC, AMD EPYC 9755).", "r²SCAN transmission in our DFT code, 2 runs (162 to 487 atoms): 106 to 578 s each on one H100.", "PBEsol transmission in our DFT code, 3 runs (161 to 487 atoms): 108 to 640 s each on one H100.", "LAK transmission in our DFT code, 3 runs (161 to 487 atoms): 130 to 566 s each on one H100.", "r²SCAN relaxation of a bicrystal and its third vector, in our DFT code, 2 runs (72 to 73 atoms): 69 to 286 s each on 16 vCPUs (AMD EPYC 9755).", "r²SCAN transmission in our DFT code (161 atoms): 2,088 s on 32 vCPUs (Intel Xeon)."]}